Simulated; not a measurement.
{"formula": "Cs2Ba2(CO3)3", "space_group": "I2_13", "property": "relaxed structure and formation energy", "method": {"name": "r²SCAN", "program": "dft", "known_error": "On oxides and halides in our tests, it missed measured formation enthalpies by 0.07 eV per atom and volumes by 1% on average. Its competing phases and elements may have used any of our builds. Put on one zero, their energies agreed within 0.13 meV per atom in nine of ten, but about one magnetic run in fifty ended in another state."}, "notes": ["A learned potential took the relaxation's first steps, and DFT finished it. No distortion of lower symmetry was looked for, except any that an order of spins or orbitals brings, so the crystal may be unstable against one.", "The hull is built from a list of measured and predicted phases of these elements, in the same method. Most of those were relaxed by a learned potential and then loosely by DFT, which in a few left the potential's cell as it was.", "A label such as O1 counts that element's sites, in the structure's order.", "The formation energy is relative to bcc Cs, bcc Ba, graphite and O₂ molecules.", "Our list of phases has no other structure of this formula, so none was compared.", "The gap in r²SCAN is typically 20 to 30% too narrow, by our tests."], "structure": {"cell": {"a": 10.364}, "sites": [["Cs", "8a", 0.0594, 0.0594, 0.0594], ["Ba", "8a", 0.2902, 0.2902, 0.2902], ["C", "12b", 0.4103, 0, 0.25], ["O", "12b", 0.2851, 0, 0.25], ["O", "24c", 0.0283, 0.1065, 0.7672]], "relaxed_in": "r²SCAN", "before_relaxation": {"source": "a calculated one from the Materials Project", "space_group": "I2_13", "cell": {"a": 10.517}, "sites": [["Cs", "8a", 0.0599, 0.0599, 0.0599], ["Ba", "8a", 0.2914, 0.2914, 0.2914], ["C", "12b", 0.4094, 0, 0.25], ["O", "12b", 0.2847, 0, 0.25], ["O", "24c", 0.0295, 0.1063, 0.7663]]}}, "values": {"formation_energy_eV_per_atom": -2.239, "energy_above_hull_meV_per_atom": 0, "cohesive_energy_eV_per_atom": 5.6, "band_gap_eV": 5.15, "gap_is_direct": true, "least_direct_gap_eV": 5.15, "density_g_per_cm3": 4.3, "volume_Å3_per_atom": 17.39, "magnetic_order": "none", "dimensions_of_bonding": 3, "is_polar": false, "nearest_neighbours_Å": {"C–O": 1.29, "Ba–O": 2.74, "Cs–O": 3.08}, "neighbours": {"Cs": "9 O (3 at 3.08, 3 at 3.12 and 3 at 3.64 Å) and 3 C at 3.28 Å [3 more O at 3.81 Å]", "Ba": "9 O (3 at 2.74, 3 at 2.76 and 3 at 3.04 Å)", "C": "3 O (2 at 1.29 and 1 at 1.30 Å) and 2 Cs at 3.28 Å", "O1": "1 C at 1.30 Å, 2 Ba at 3.04 Å and 4 Cs (2 at 3.12 and 2 at 3.64 Å)", "O2": "1 C at 1.29 Å, 2 Ba at 2.74 and 2.76 Å and 1 Cs at 3.08 Å"}, "shortest_distances_of_other_pairs_Å": {"Ba–C": 3.28}, "lowest_mixture_of_other_formulas": [{"formula": "BaCO3", "space_group": "Pnma", "share_of_atoms": 0.625, "formation_energy_eV_per_atom": -2.45, "structure_is_from": "the Materials Project"}, {"formula": "Cs2CO3", "space_group": "P2_1/c", "share_of_atoms": 0.375, "formation_energy_eV_per_atom": -1.882, "structure_is_from": "the Materials Project"}], "energy_above_that_mixture_meV_per_atom": -2}, "notes_on_the_results": {"notes": ["Through its 9 O, Ba shares edges with 3 Ba and 3 C, and corners with 3 Ba and 3 C. Through its 3 O, C shares edges with 2 Ba, and corners with 2 Ba. That count leaves out Cs.", "The relaxed crystal is itself among the listed phases, one from the Materials Project, and the Materials Project or the COD lists a sample in its space group.", "No moments survive from a start with parallel spins.", "The band gap is direct, at a point near k = (0.93, 0, 0). Here k is in the reciprocal axes of the conventional cell."]}, "run_times": {"relaxation_and_ground_state": ["The learned potential PET-MAD, first guess at the structure, which DFT may not use (32 atoms): 10 s on 4 vCPUs (Intel Xeon).", "r²SCAN single point (32 atoms, 3×3×3 k-mesh, spin-polarised): 40 s on 4 vCPUs (AMD EPYC).", "r²SCAN single point (32 atoms, 5×5×5 k-mesh): 8 s on 16 vCPUs (AMD EPYC).", "r²SCAN relaxation (32 atoms, 3×3×3 k-mesh, 6 steps): 14 s on 16 vCPUs (AMD EPYC).", "r²SCAN single point with band energies, 3 runs (32 atoms, 3×3×3 k-mesh): from 15 s (bands at 16 k-points) to 27 s (bands at 38 k-points) on 16 vCPUs (AMD EPYC), summing to 62 s.", "Together these used 26 vCPU-minutes."]}}